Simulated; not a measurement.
{"film": "amorphous Ga–Zn oxide (Ga:Zn = 1:2)", "defect": "an oxygen vacancy", "method": "Plane-wave PAW DFT in VASP 6.6.1, with the potentials In_d, Ga_d_GW, Zn, O and H, at 450 eV, in a periodic amorphous cell of about 72 metal atoms, made self-consistent at the one k-point (¼, ¼, ¼). Each run begins with a rough one in PBEsol, which in a charged cell gives a BRMIX warning, as it starts from neutral atoms. Every run is a single point at a structure that r²SCAN relaxed in our DFT code, in a cell that a learned potential had quenched. A defect's structure is a minimum from a search about one site. It needn't be the lowest there, nor its charge the stable one. The cell has one defect for about 100 O, and a uniform background cancels any charge. Its O are matched to the perfect film's by the least movement, which also names any vacant site, and a distance from the defect is from the nearest of that site and its H. r²SCAN and LAK are meta-GGAs, and HSE06 is a screened hybrid. A quadrupole coupling, as NMR sees it, is C_Q = eQV_zz/h, where V_zz is the largest principal value in size of the electric field gradient at the nucleus, with the atoms at rest and no spin. η is that tensor's asymmetry, from 0 to 1, and near 1 the sign of C_Q means little. Q is 2.85783 for ²H, −25.58 for ¹⁷O, 772 for ¹¹⁵In, 107 for ⁷¹Ga and 122 for ⁶⁷Zn, in mb (Pyykkö, Mol. Phys. 116, 1328, 2018), the last good to 8%. The cores are frozen, so their polarisation is left out. The atoms described are any H, any hydroxyl's O, the nearest metal to any H on metal and, where electrons are trapped, the nearby metal or pair of metals whose spheres gain most s electrons in r²SCAN. Beside an H, those must also match the metals that hold the electrons in our DFT code. If that leaves no O or no metal, the most changed one is added, which is that within 4 Å whose 1s level the defect moves most, up or down. In, Ga and Zn count as bonded to O within 2.65, 2.35 and 2.5 Å, and to H within 2.45, 2.2 and 2.25, and H to O within 1.3.", "film's_making": "The film is modelled by 7 cubic, periodic and stoichiometric cells of 156 atoms, with no surface and no hydrogen of their own. A learned potential cooled each from a melt, at 30 K/ps from 1,900 to 700 K, at no pressure. Most compositions were cooled more slowly, but those like this one then tend to crystallise. 1 more of this film's cells was dropped for beginning to crystallise. r²SCAN relaxed the cells to zero pressure, though a cube keeps a shear stress of about 1 GPa, and aged them: it put a vacancy (neutral, and +2) or a proton at each O, or a hydride beside each metal atom, relaxed, undid that and relaxed again, and kept any form that was over 0.04 eV lower with no O–O or metal–metal bond. A wider search can still find lower ones. A sputtered or ALD film isn't made so, and its structure may differ.", "known_errors": "Against PySCF's r²SCAN with all electrons in 11 small molecules, the gradients at In, Ga and Zn were on average 10 to 12% too small with the usual potentials, and 2 to 4% with semicore ones, which free the next s and p shells. With either they were about 4% too small at O, and 3% too large at H. In four cells of amorphous InGaZnO₄, semicore potentials raised In's by 10%, Ga's by 9% and Zn's by 4%. No value here is corrected for that. In five defects' cells with the usual potentials, a cutoff of 600 eV or four k-points moved an element's in r²SCAN by under 1% on average. No larger cell was tried, and no second code has repeated a film.", "lab_check": "Against seven measured couplings of Zn, Ga and O in crystalline oxides and hydroxides, r²SCAN's median miss was 20%, which misses our bar of 15%, LAK's 20% and HSE06's 18%. r²SCAN's were 20 to 26% too small at three Ga, 43% at the one Zn, and up to 17% too large at three O. With semicore potentials, which we tried afterwards, its median miss was 18%. We found none at In or H, or in a film.", "series": "Quadrupole couplings: oxygen vacancies in amorphous Ga–Zn oxide (Ga:Zn = 1:2)", "cell": {"name": "cell 2, site 131", "atoms_with_no_defect": "Ga24 Zn48 O84", "side_Å": 12.45, "film's_density_g/cm³": 5.14}, "charge": "+2", "metals_about_the_vacant_site_in_the_perfect_film": "Ga2Zn2", "atoms_within_4_Å_of_the_defect_or_described_below,_by_their_numbers_in_this_cell,_xyz_in_Å": "the vacant site: 0.00 0.00 0.00; O 145: 1.11 0.45 0.96; Zn 59: 1.07 0.69 -0.99; Zn 25: -1.03 1.30 1.36; Ga 0: 0.59 -0.95 2.08; O 151: -1.30 -0.70 1.89; O 84: 0.73 -0.83 -2.42; O 122: -1.67 0.53 -2.20; Ga 23: -1.08 -1.17 -2.40; O 110: -1.80 -2.30 -1.11; Zn 29: -2.58 -1.68 0.58; O 117: -2.40 2.05 0.30; O 98: 1.22 -2.61 1.65; O 94: 0.98 2.33 -2.16; O 81: 3.00 1.02 -1.13; Zn 52: 2.96 1.00 1.55; O 124: -0.30 2.79 2.27; Zn 60: -0.72 1.99 -3.09; Zn 37: 1.67 -2.46 -2.37", "about_this_form": ["The film doesn't go back once this defect is undone, so its changes include a lasting rearrangement."], "nuclei": [{"nucleus": "¹⁷O of atom 145", "is": "the most changed O within 4 Å", "neighbours_(and_how_many_O_each_metal_has)": "Ga at 1.86 Å (4 O), Zn at 1.97 Å (4 O), Zn at 2.01 Å (4 O), Zn at 2.34 Å (4 O)", "from_the_defect_Å": 1.54, "in_the_perfect_film": "Ga at 1.92 Å (5 O), Zn at 1.93 Å (4 O), Zn at 1.94 Å (4 O)", "moved_from_there_Å": 1.08, "in_the_perfect_film_in_r²SCAN": {"C_Q_MHz": 5.04, "η": 0.89}, "C_Q_MHz": {"r²SCAN": 4.23, "LAK": 3.98, "HSE06": 4.39}, "η": {"r²SCAN": 0.49, "LAK": 0.5, "HSE06": 0.49}}, {"nucleus": "⁷¹Ga of atom 23", "is": "the most changed metal within 4 Å", "neighbours": "O at 1.81, 1.84, 1.86 and 1.88 Å; nearest metal Zn at 2.79 Å", "from_the_defect_Å": 2.88, "in_the_perfect_film": "O at 1.79, 1.85, 1.85 and 1.86 Å; nearest metal Zn at 3.07 Å", "moved_from_there_Å": 1.04, "in_the_perfect_film_in_r²SCAN": {"C_Q_MHz": -11.7, "η": 0.26}, "C_Q_MHz": {"r²SCAN": 14.8, "LAK": 14.8, "HSE06": 15.5}, "η": {"r²SCAN": 0.68, "LAK": 0.69, "HSE06": 0.69}}], "other_atoms_within_4_Å": {"columns": "the atom (and its neighbours), its distance from the defect in Å, C_Q in MHz in the perfect film in r²SCAN, the same here in r²SCAN, LAK and HSE06, and η here in r²SCAN", "rows": ["Zn 59 (4 O) 1.61 -22.0 -14.4 -14.6 -15.0 0.75", "Zn 25 (4 O) 2.15 32.3 38.7 39.4 39.4 0.31", "Ga 0 (4 O, was 5 O) 2.36 -9.8 12.6 12.6 13.1 0.78", "O 151 (GaZn3) 2.40 -2.61 -1.46 -1.30 -1.58 0.80", "O 84 (GaZn3, was Ga2Zn) 2.66 4.34 2.49 2.32 2.64 0.41", "O 122 (GaZn2) 2.81 4.66 3.59 3.36 3.73 0.55", "O 110 (GaZn3) 3.12 1.82 -2.76 -2.55 -2.92 0.03", "Zn 29 (4 O) 3.13 7.0 -10.1 -10.2 -10.5 0.43", "O 117 (Zn3, was Zn4) 3.18 2.94 5.08 4.68 5.28 0.38", "O 98 (Ga2Zn) 3.32 5.77 5.75 5.38 5.98 0.51", "O 94 (GaZn3) 3.32 1.48 2.36 2.17 2.47 0.45", "O 81 (Ga2Zn2) 3.36 2.44 -2.63 -2.61 -2.66 0.39", "Zn 52 (4 O) 3.48 24.8 28.5 29.2 28.9 0.16", "O 124 (GaZn2) 3.61 4.84 4.89 4.53 5.06 0.17", "Zn 60 (4 O) 3.74 20.3 23.7 24.2 24.2 0.51", "Zn 37 (4 O, was 5 O) 3.80 -15.7 -23.2 -23.5 -24.4 0.29"]}, "run_times": ["r²SCAN ground state, with core levels and field gradients, in VASP, 2 runs (155 to 156 atoms): 326 to 499 s each on 16 vCPUs (Intel Xeon).", "LAK ground state, with core levels and field gradients, in VASP (155 atoms): 488 s on 16 vCPUs (AMD EPYC).", "HSE06 ground state, with core levels and field gradients, in VASP (155 atoms): 2,793 s on 16 vCPUs (AMD EPYC)."]}